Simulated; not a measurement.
{"step": "CH3C(CH)CHC(C)CH2* + O* → CH3C(C)CHC(C)CH2* + OH*", "face": "Ru(10-15)", "about": "Part of a network of reactions for the thermal atomic layer deposition of Ru on itself. The slab was cut from the crystal at rev-vdW-DF2's lattice (a = 2.711, c = 4.276 Å), and is 7.2 Å thick, with its lowest 50% of atoms held. It has narrow (0001) terraces, between steps of both close-packed sorts. In rev-vdW-DF2's tests of this slab with Cl, CO and an adatom, a finer k-mesh than the energies' moved an energy of adsorption by up to 0.01 eV (0.6%), a wider cell (where the site was the same) by 0.01 eV (0.6%), and more held layers by 0.13 eV (7.0%), where the percentages are of those energies' mean size.", "method": "Plane-wave PAW DFT in our DFT code. rev-vdW-DF2 made the structures and vibrations, from starts that learned potentials proposed, and r²SCAN+rVV10, optB88-vdW and RPBE are single points on those structures. optB88-vdW is close kin to rev-vdW-DF2, so their agreement shows little, and RPBE has no dispersion, so it binds large fragments too weakly. A star marks what is adsorbed. Each fragment is alone in its cell on a clean face, where a film that grows is crowded and rough. Energies are electronic, with no zero-point energy unless they say so. The slab is Ru80, with its lowest 40 atoms held, in a cell of 1.35 nm² by 25 Å, with a dipole correction. Its k-mesh is 2×2 shifted for structures and 3×3 for energies, which are extrapolated from a Gaussian smearing of 0.2 eV. Each energy had a search for lower electronic states. rev-vdW-DF2's also tested for a magnet, and the other methods have spin only where it found one. Wavenumbers are with the slab held still, so by the reduced mass the stretch of a bond to one of its atoms is too low, by up to about half where that atom is much the lighter. Reactants and products are each at their lowest found, and apart, from runs that aren't among those timed here. Atoms count as bonded within 1.22 times the sum of their covalent radii plus 0.1 Å, and hollows of different stacking aren't told apart.", "search": "The learned potential PET-MAD began 18 scans and 40 guesses with the bonds half made, and refined the lowest, which it also tried at 24 other places. Another learned potential climbed from 32 copies of the lowest tops. DFT tried 2 of the lowest paths, and a lower one may exist. Moves between sites and conformers are taken to be faster than the step. One calculator jumped between all these structures, which is the likely cause of any warning on its trajectory's energy.", "known_errors": ["Against 15 barriers of small molecules on Ru, Rh, Ir and NiAl, derived from measurements (three are those of functionals that match molecular beams, one of them RPBE), the mean absolute error was 0.41 eV (46% of the mean size) in rev-vdW-DF2, 0.50 (55%) in r²SCAN+rVV10, 0.35 (39%) in optB88-vdW and 0.16 (18%) in RPBE. On average rev-vdW-DF2 put the 7 from the gas 0.56 eV (77%) too low, the 5 splittings on the surface 0.29 eV (31%) too low and the 3 recombinations 0.28 eV (22%) too high. In rev-vdW-DF2, 29 differences between them of over 0.2 eV (0.87 on average) were 58% off, and 86% had the right sign. So rev-vdW-DF2 missed our pass mark (0.2 eV and 25%, with differences under 50% off and 85% right in sign). RPBE met it. Trends between faces are barely tested. No measured case had a halogen, a precursor or a large ligand, or was on Mo or a silicide.", "A random 162 steps were searched again on PET-MAD alone, about three times as hard and from another seed. In rev-vdW-DF2 its top was over 0.1 eV lower (about 14% of a typical barrier) in 24, and that much higher in 11. Only 10 of the lower ones were converged saddles that lead to the products, and those were at most 0.5 eV lower.", "As a test of the program alone, VASP made r²SCAN+rVV10 single points on the same structures for 1099 steps of smaller fragments without spin. Its barriers differed from our DFT code's by a mean 0.004 eV (0.6% of their mean size), and by at most 0.03."], "outcome": "The top is a saddle that was converged on DFT's forces, with a negative curvature along its mode. DFT relaxations from its two sides gave the structures before and after it. Those could stop at 0.05 eV/Å, so either may be a shelf and no true minimum.", "top_above_the_reactants_eV": {"rev-vdW-DF2": 1.88, "r²SCAN+rVV10": 2.01, "optB88-vdW": 1.97, "RPBE": 2.3, "range": "0.42 eV, 21% of their mean size (0.13 eV without RPBE)"}, "reaction_energy_eV": {"rev-vdW-DF2": -0.56, "r²SCAN+rVV10": -0.64, "optB88-vdW": -0.47, "RPBE": -0.31, "range": "0.33 eV, 67% of their mean size (0.17 eV without RPBE)", "signs": "agree"}, "rates": {"about": "By transition-state theory, at kT/h over the highest in free energy of the top and the two sides, with no tunnelling, diffusion or count of equivalent paths. Where two fragments meet, a constant is per site, and is to be multiplied by both coverages. The adsorbate's atoms vibrate harmonically on a rigid slab, with imaginary modes and those under 50 cm⁻¹ raised to that, which understates the entropy of what is loosely bound.", "°C": [200, 300, 400], "forward": {"rev-vdW-DF2_zero_point_change_to_the_top_eV": -0.16, "rev-vdW-DF2_prefactor_over_the_top_at_300_°C_per_s": "6.5e+12", "log10_rate_constant_per_s": {"rev-vdW-DF2": [-5.6, -2.3, 0.0], "r²SCAN+rVV10": [-6.9, -3.4, -1.0], "optB88-vdW": [-6.5, -3.1, -0.7], "RPBE": [-10.0, -6.0, -3.1], "range": [4.4, 3.7, 3.1], "range_without_RPBE": [1.3, 1.1, 1.0]}}, "backward": {"rev-vdW-DF2_zero_point_change_to_the_top_eV": -0.11, "rev-vdW-DF2_prefactor_over_the_top_at_300_°C_per_s": "3.5e+12", "log10_rate_constant_per_s": {"rev-vdW-DF2": [-12.3, -7.9, -4.9], "r²SCAN+rVV10": [-14.5, -9.8, -6.4], "optB88-vdW": [-12.3, -7.9, -4.9], "RPBE": [-14.1, -9.4, -6.2], "range": [2.2, 1.9, 1.5], "range_without_RPBE": [2.2, 1.9, 1.5]}}}, "in_rev-vdW-DF2": {"apart": {"CH3C(CH)CHC(C)CH2*": "C to 3 Ru (×2); C to 1 Ru (×4)", "O*": "O to 2 Ru", "CH3C(C)CHC(C)CH2*": "C to 3 Ru (×2); C to 2 Ru (×2); C to 1 Ru (×2); H to 1 Ru", "OH*": "O to 2 Ru"}, "along_the_path": {"before": {"eV_against_the_top_on_the_structures_mesh": -0.49, "parting_C9–H10_Å": 1.16, "forming_H10–O15_Å": 2.44, "bonded": "C to 4 Ru; C to 1 Ru (×4); C to 3 Ru; H to 1 Ru; O to 2 Ru"}, "top": {"eV_against_the_top_on_the_structures_mesh": 0.0, "parting_C9–H10_Å": 1.26, "forming_H10–O15_Å": 1.37, "bonded": "C to 4 Ru; C to 1 Ru (×4); C to 3 Ru; O to 2 Ru"}, "after": {"eV_against_the_top_on_the_structures_mesh": -1.03, "parting_C9–H10_Å": 2.73, "forming_H10–O15_Å": 0.97, "bonded": "C to 4 Ru; C to 1 Ru (×4); C to 3 Ru; O to 2 Ru"}}, "at_the_top": {"bonds_to_the_slab_Å": {"C1–Ru(s)": [2.12, 2.12, 2.15, 2.31], "C2–Ru(s)": [2.26], "C3–Ru(s)": [2.28], "C6–Ru(s)": [2.27], "C8–Ru(s)": [2.23], "C9–Ru(s)": [2.04, 2.06, 2.16], "O15–Ru(s)": [1.93, 2.02]}, "own_bonds_Å": {"C1–C2": 1.48, "C2–C3": 1.49, "C2–C6": 1.44, "C6–C8": 1.47, "C8–C9": 1.46, "C9–H10": 1.26, "C8–C11": 1.51}, "bader_charge_e": -1.91, "bader_charges_e": {"C1": -0.53, "C2": -0.06, "C3": -0.16, "C6": -0.11, "C8": -0.05, "C9": -0.59, "C11": 0.03, "O15": -0.89}, "work_function_eV": {"clean": 4.87, "with_it": 4.59}, "d_band_centre_of_the_bonded_atoms_when_clean_eV": -1.46, "largest_move_of_a_slab_atom_Å": 0.16, "wavenumbers_cm-1": "1051i 119 135 192 208 246 285 302 310 323 334 380 435 468 477 524 531 581 612 636 660 814 859 870 911 959 980 1010 1061 1108 1154 1251 1255 1298 1345 1359 1384 1423 1424 2913 2944 2979 3010 3016 3023", "structure_Å": "C1 0.00 0.00 0.11; C2 -1.24 0.10 0.92; C3 -1.82 1.43 1.20; H4 -1.07 2.23 1.33; H5 -2.57 1.43 2.00; C6 -1.96 -1.07 1.36; H7 -2.69 -0.89 2.16; C8 -1.55 -2.47 1.21; C9 -0.63 -2.83 0.14; H10 0.42 -3.12 0.75; C11 -1.67 -3.35 2.43; H12 -0.95 -3.02 3.20; H13 -1.46 -4.40 2.18; H14 -2.68 -3.30 2.87; O15 1.67 -2.79 1.19; Ru(s) -0.56 1.17 -1.55; Ru(s) -0.26 -1.51 -1.40; Ru(s) 1.62 1.34 -0.15; Ru(s) 1.97 -1.20 -0.03; Ru(s) -2.73 -0.47 -0.69; Ru(s) -2.89 2.20 -0.66; Ru(s) -2.46 -3.17 -0.70; Ru(s) -0.01 -4.24 -1.37; Ru(s) 2.39 -4.07 -0.07"}}, "run_times": ["a search for a fragment's poses with the learned potential PET-MAD (94 atoms): 616 s on 16 vCPUs (AMD EPYC).", "a search for a step's saddles with the learned potential PET-MAD (95 atoms): 1,553 s on 16 vCPUs (AMD EPYC).", "rev-vdW-DF2 search for a saddle and its ends in our DFT code, with the learned potential PET-MAD choosing the steps (95 atoms): 1,920 s on 16 vCPUs (Intel Xeon).", "rev-vdW-DF2 relaxation of a slab in our DFT code (80 atoms): 45 s on 16 vCPUs (AMD EPYC).", "rev-vdW-DF2 single point on a slab in our DFT code, with a search for lower electronic states, 3 runs (80 to 95 atoms): 31 to 1,460 s each on 16 vCPUs (AMD EPYC, Intel Xeon).", "r²SCAN+rVV10 single point on a slab in our DFT code, with a search for lower electronic states, 2 runs (80 to 95 atoms): 170 to 268 s each on 16 vCPUs (AMD EPYC).", "optB88-vdW single point on a slab in our DFT code, with a search for lower electronic states, 2 runs (80 to 95 atoms): 45 to 127 s each on 16 vCPUs (AMD EPYC, Intel Xeon).", "RPBE single point on a slab in our DFT code, with a search for lower electronic states, 2 runs (80 to 95 atoms): 39 to 115 s each on 16 vCPUs (AMD EPYC, Intel Xeon).", "searches for saddles and their ends with a learned potential, and not DFT (95 atoms): 27 s on one shared H100.", "rev-vdW-DF2 force constants of an adsorbate by finite differences in our DFT code, 3 runs (95 atoms): 757 to 1,577 s each on 16 vCPUs (AMD EPYC, Intel Xeon)."]}